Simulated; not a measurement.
{"formula": "SrMn(AsO4)2", "space_group": "C2/m", "property": "refractive index and optical absorption", "method": {"name": "r²SCAN+U by independent particles, moved to HSE06's gap, without excitons, local fields, phonons or spin–orbit coupling", "program": "dft", "known_error": "We have no test on magnets, and in our tests on 54 other crystals with direct gaps over 1.2 eV, it missed the refractive index measured below the gap by 3% on average."}, "notes": ["In a magnet one shift for all transitions is crude, and those within an ion's own shell, which colour many such crystals, are missing.", "The onsets share the error of HSE06's gap. In our tests on 44 magnetic insulators of 3d metals, HSE06 missed the measured gap, mostly an edge of absorption, by 0.7 eV on average, and was usually too wide.", "The remaining notes are on the crystal's structure and ground state.", "In our tests on oxides, the gap in r²SCAN with a U missed measured ones by 0.5 eV on average, and was about as often too wide as too narrow.", "r²SCAN+U can choose the wrong magnetic order, or give one to a crystal that really has none."], "values": {"refractive_index_at_long_wavelengths": 1.94, "electronic_permittivity": 3.76, "refractive_index_at_589_nm": 2.0, "refractive_index_at_589_nm_by_polarisation": {"at 22° from a": 1.98, "along b": 2.0, "at 18° from c": 2.03}, "birefringence_at_long_wavelengths": 0.046, "birefringence_at_589_nm": 0.054, "abbe_number": 19, "onset_of_direct_absorption_at_1_per_μm_eV": 3.77, "onset_above_band_gap_eV": 0.3, "onset_of_direct_absorption_at_10_per_μm_eV": 4.03, "direct_absorption_at_589_nm_per_μm": 0, "efficiency_of_an_ideal_solar_cell_0.5_μm_thick_by_direct_absorption_percent": 0.5}, "structure": {"cell": {"a": 8.001, "b": 5.353, "c": 7.369, "beta": 93.81}, "sites": [["Sr", "2a", 0, 0, 0], ["Mn", "2c", 0, 0, 0.5], ["As", "4i", 0.3694, 0, 0.7036], ["O", "4i", 0.2325, 0, 0.5203], ["O", "4i", 0.3058, 0, 0.9128], ["O", "8j", 0.0046, 0.2423, 0.3104]], "relaxed_in": "r²SCAN+U (U = 1.7 eV on Mn)", "starting_structure": "a calculated one from the Alexandria database"}, "ground_state": {"method": "r²SCAN+U", "program": "dft", "energy_above_hull_meV_per_atom": 32, "magnetic_order": "antiferromagnetic"}, "notes_on_the_results": {"notes": ["Every transition is moved up by 1.26 eV, which makes the least direct gap 3.52 eV, as in HSE06. The band gap in HSE06 is 3.47 eV, and without phonons nothing is absorbed between the two.", "The transition across r²SCAN+U's least direct gap is forbidden or nearly so: its Kane energy 2|p|²/m is under 0.01 eV. No transition at that point up to 3.0 eV higher has a mean Kane energy of 1 eV.", "Some polarisation reaches 1 per μm at 3.70 eV, and at 4.02 eV all of them do, a spread of 0.32 eV. The first polarisation lies at 32° from c and the last at 31° from a, 88° apart.", "Up to 11 eV, the mean ε₂, smoothed, has peaks of 3.9 at 5.2 eV, 3.2 at 6.5 eV and 2.4 at 8.8 eV."]}, "run_times": {"this_property": ["HSE06 single point with band energies (24 atoms, 45 k-points, bands at 11 k-points, spin-polarised): 2.0 min on 16 vCPUs (AMD EPYC).", "r²SCAN+U single point with independent-particle optics, 2 runs (24 atoms, 128 k-points, spin-polarised): 56 s (1 k-point for the optics, 54 empty bands) and 44 min (89 empty bands) on 16 vCPUs (AMD EPYC).", "Together these used 12 vCPU-hours."]}}